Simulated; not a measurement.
{"title": "C₂H₅* + H* → C₂H₆(g), at two top atoms that face each other across a trough (In–C₂H₅ and N–H) on InN(10-10)", "sort": "recombinative desorption", "process": "epitaxy on InN from the vapour, or its doping, pretreatment or contamination", "equation": "C₂H₅* + H* → C₂H₆(g)", "surface": "InN(10-10): the unreconstructed m-plane. It is clean but for the reacting site. The site is two top atoms that face each other across a trough (In and N), of which the first bears C₂H₅ and the second H. In the equation, * marks a group on the surface.", "series": [{"series": "recombinative desorption, as the crystal changes (reaction: C₂H₅* + H* → C₂H₆(g); face: (10-10); cover of the other sites: none; site: two top atoms that face each other across a trough)", "what_changes": "the crystal", "here": "InN, at two top atoms that face each other across a trough (In–C₂H₅ and N–H)"}, {"series": "recombinative desorption, as the reaction changes (crystal: InN; face: (10-10); cover of the other sites: none; site: two top atoms that face each other across a trough)", "what_changes": "the reaction", "here": "C₂H₅* + H* → C₂H₆(g), at two top atoms that face each other across a trough (In–C₂H₅ and N–H)"}, {"series": "recombinative desorption, as the site changes (reaction: C₂H₅* + H* → C₂H₆(g); crystal: InN; face: (10-10); cover of the other sites: none)", "what_changes": "the site", "here": "at two top atoms that face each other across a trough (In–C₂H₅ and N–H)"}], "method": {"slab": "The slab has 6 atomic layers, and was built at the bulk's r²SCAN+rVV10 lattice constants. Its lowest two layers are held, as is the underside's ending of H. The top's reconstruction and cover were chosen, and weren't tested against others. For this record DFT relaxed all but the 48 held atoms of the slab's 120 (In₄₈C₂H₂₂N₄₈), in a periodic cell of 14.15 by 11.41 Å at 90° (1.61 nm²) that is 25 Å high.", "dft": "Plane-wave PAW DFT in our DFT code, with a cutoff of 510 eV (around which the plane waves fade out), a 2×2 mesh of k-points shifted from Γ by 0.5 and 0.5 of a step, Gaussian smearing of 0.02 eV and a dipole correction. Each gas is one molecule in a box, at the same cutoff. Structures were converged on r²SCAN+rVV10's own forces, to 0.03 eV/Å unless a doubt says otherwise, by our optimiser, in which a learned potential only chooses the next point. Each energy is then a single point with a search for lower electronic states, magnetic ones included. The values in HSE06-D3(BJ), rev-vdW-DF2 and RPBE are such single points on r²SCAN+rVV10's structures, and not those methods' own minima or saddles. RPBE has no dispersion term, so can put a state that dispersion binds, as it does a large adsorbed molecule, far too high.", "search": "Paths were searched with the potential PET-MAD (PET-MAD-S 1.6, learned from r²SCAN without spin), with D3(BJ) added. From 1 choice of reacting atoms it relaxed 99 poses with the bonds half made, tried to climb from 5 of them to saddles, and drove the bonds from 10 other starts, and found 15 paths, repeats included. 3 of the lowest paths were then tried in DFT. The record gives one that runs downhill from the gas if there is one, and otherwise the lowest, preferring those without side reactions. Each saddle has a negative curvature in DFT, and was followed down on both sides. A lower path, or another reaction altogether, may exist.", "zero_point_terms": "They are harmonic, from the vibrations of 16 atoms at and around the reacting bonds, with all the others held. Each is for r²SCAN+rVV10's own states, and needn't suit a method whose value is between others.", "warnings": "The optimiser's points go through the program's interface for dynamics, which can warn of a trajectory's energy whenever the search jumps to an unrelated structure. A real change of electronic state at a given structure shows against its single point, and is then listed as a doubt."}, "known_errors": ["This sort of step missed our check against measurements. Against 6 measured barriers to the desorption of H₂ from Si, Ge and diamond, and of HCl and HBr from Ge, with zero-point terms added and the lowest of our mechanisms for each, r²SCAN+rVV10 was off by 0.33 eV on average (15% of their mean size), and too high in 4. On the same structures the error was 0.34 eV (15%) in HSE06-D3(BJ), 0.43 eV (19%) in rev-vdW-DF2, 0.49 eV (21%) in RPBE. Of 8 differences over 0.3 eV between those cases, r²SCAN+rVV10 had the right sign in 8, and was off by 0.63 eV (39%) on average. Most of the references rest on desorption peaks with an assumed prefactor, and are uncertain by about 15%. The largest misses, on diamond, are each for one mechanism. ", "In 94 random steps of this kind, a second search with two to four times the tries found a path more than 0.1 eV lower, or one with no barrier, in 6, where barriers averaged 1.0 eV. Six slower ones hadn't ended, and neither search can find a mechanism that wasn't among its routes.", "On our structures, mostly of non-metals, VASP's single points repeated 133 of r²SCAN+rVV10's barriers to 0.008 eV on average (1% of their mean size), and 159 reaction energies to 0.012 eV (1%). A finer k-mesh moved such values by under 0.01 eV on average (under 1%), and by 0.17 eV at most.", "Energies are electronic ones, extrapolated to no smearing, with no zero-point, thermal or entropy terms and no spin–orbit coupling. They hold for this slab and coverage, and the slab's size wasn't varied for this case."], "reacting_bonds": {"site_and_mechanism": "the two groups join and leave", "bonds_to_form": ["C114–H113"], "bonds_to_break": ["In2–C114", "N14–H113"]}, "outcome": "One saddle was found on the path.", "values": [{"quantity": "barrier", "definition": "The energy of the saddle less that of the path's start. In RPBE, another of the path's saddles or minima gives a larger value, which is the one given.", "eV": {"r²SCAN+rVV10": 1.6, "HSE06-D3(BJ)": 1.69, "rev-vdW-DF2": 1.54, "RPBE": 1.71}, "agreement": "The slab's 3 methods with dispersion span 0.15 eV, or 9% of r²SCAN+rVV10's value.", "zero_point_term_to_add_eV": {"r²SCAN+rVV10": -0.14}}, {"quantity": "reverse barrier", "definition": "The energy of the saddle less that of the path's end.", "eV": {"r²SCAN+rVV10": 0.74, "HSE06-D3(BJ)": 0.77, "rev-vdW-DF2": 0.73, "RPBE": 0.89}, "agreement": "The slab's 3 methods with dispersion span 0.04 eV, or 5% of r²SCAN+rVV10's value.", "zero_point_term_to_add_eV": {"r²SCAN+rVV10": -0.14}}, {"quantity": "reaction energy", "definition": "The energy of the products apart less that of the surface before the step. It's negative where the step releases energy. The surface after is the lowest of 2 relaxed forms.", "eV": {"r²SCAN+rVV10": 1.2, "HSE06-D3(BJ)": 1.29, "rev-vdW-DF2": 1.05, "RPBE": 0.64}, "agreement": "The slab's 3 methods with dispersion agree on the sign, and span 0.24 eV, or 20% of r²SCAN+rVV10's value. RPBE, without dispersion, has the same sign as r²SCAN+rVV10.", "zero_point_term_to_add_eV": {"r²SCAN+rVV10": -0.02}}, {"quantity": "reaction energy before anything leaves", "definition": "The energy of the path's end less that of the surface before the step.", "eV": {"r²SCAN+rVV10": 0.8, "HSE06-D3(BJ)": 0.86, "rev-vdW-DF2": 0.77, "RPBE": 0.82}, "agreement": "The slab's 3 methods with dispersion agree on the sign, and span 0.09 eV, or 11% of r²SCAN+rVV10's value. RPBE, without dispersion, has the same sign as r²SCAN+rVV10.", "zero_point_term_to_add_eV": {"r²SCAN+rVV10": 0.0}}, {"quantity": "desorption energy of what leaves", "definition": "The energy of the products apart less that of the path's end. It includes the surface's relaxation afterwards, and no barrier to it was searched for.", "eV": {"r²SCAN+rVV10": 0.4, "HSE06-D3(BJ)": 0.43, "rev-vdW-DF2": 0.28, "RPBE": -0.18}, "agreement": "The slab's 3 methods with dispersion agree on the sign, and span 0.15 eV, or 37% of r²SCAN+rVV10's value. RPBE, without dispersion, has the opposite sign to r²SCAN+rVV10.", "zero_point_term_to_add_eV": {"r²SCAN+rVV10": -0.03}}], "rate_constants": {"about": "log₁₀ of rates in s⁻¹ over one saddle at one site, by harmonic transition-state theory. Each takes its method's energies, and r²SCAN+rVV10's quantum vibrations of the atoms that the zero-point terms cover, with those under 50 cm⁻¹ raised to that. The spread is that of the methods with dispersion. It isn't the whole error, since tunnelling, other paths, anharmonic motion and the other atoms' entropy are left out. None is given where a barrier is too low for the theory, or from a molecule that the method binds by under 3kT. They haven't been checked against measurements, and aren't rates of growth or etching.", "tables": [{"of": "From the path's start over the saddle. In RPBE another saddle or minimum gives a larger rise, so there the step is probably slower.", "rates": [{"celsius": 400, "log10_per_second": {"r²SCAN+rVV10": 1.8, "HSE06-D3(BJ)": 1.1, "rev-vdW-DF2": 2.2, "RPBE": 1.4}, "spread_in_decades": 1.1}, {"celsius": 550, "log10_per_second": {"r²SCAN+rVV10": 3.8, "HSE06-D3(BJ)": 3.2, "rev-vdW-DF2": 4.2, "RPBE": 3.5}, "spread_in_decades": 1.0}, {"celsius": 700, "log10_per_second": {"r²SCAN+rVV10": 5.2, "HSE06-D3(BJ)": 4.7, "rev-vdW-DF2": 5.5, "RPBE": 5.0}, "spread_in_decades": 0.8}]}, {"of": "Backwards from the path's end over the saddle. The molecule can desorb instead, so this doesn't rank gases by how readily they react.", "rates": [{"celsius": 400, "log10_per_second": {"r²SCAN+rVV10": 7.2, "HSE06-D3(BJ)": 7.0, "rev-vdW-DF2": 7.3, "RPBE": null}, "spread_in_decades": 0.3}, {"celsius": 550, "log10_per_second": {"r²SCAN+rVV10": 8.0, "HSE06-D3(BJ)": 7.9, "rev-vdW-DF2": 8.1, "RPBE": null}, "spread_in_decades": 0.2}, {"celsius": 700, "log10_per_second": {"r²SCAN+rVV10": 8.6, "HSE06-D3(BJ)": 8.5, "rev-vdW-DF2": 8.7, "RPBE": null}, "spread_in_decades": 0.2}]}]}, "states": {"about": "All of these are r²SCAN+rVV10's, unless a key names another method. An atom's number is its place in the cell, and a bonded neighbour is any atom within about 1.3 times the sum of the covalent radii, which at a saddle can be a mere contact. Energies count from the surface before the step, with any arriving gas far away. An imaginary wavenumber is from DFT's curvature along a direction that the optimiser's model gave, so its size is a lower limit. A slab's gap and edges are those of the whole thin slab at its k-points, surface states and underside included, so they aren't the material's own. Those points omit Γ, so they can overstate even the slab's gap, and serve only to compare states. Where a molecule has no bound empty level, its LUMO is a state of its box. The dipole is the whole cell's, and is positive where its positive end is on top.", "in_order": [{"state": "the surface before the step", "is": "a minimum", "energy_eV": 0.0, "lengths_Å": {"C114–H113": 2.72, "In2–C114": 2.19, "N14–H113": 1.02}, "bonded_neighbours_Å": {"In2": "N6 2.11, N22 2.24, N23 2.24, C114 2.19", "N14": "H113 1.02, In10 2.12, In18 2.20, In19 2.20", "H113": "N14 1.02", "C114": "H119 1.10, H120 1.10, C115 1.53, In2 2.19"}, "bader_charges_e": {"In2": 1.44, "N14": -1.4, "H113": 0.37, "C114": -0.31}, "gap_eV": {"r²SCAN+rVV10": 0.88, "HSE06-D3(BJ)": 1.47}, "band_edges_from_the_vacuum_eV": {"r²SCAN+rVV10": {"highest_filled": -4.99, "lowest_empty": -4.12}, "HSE06-D3(BJ)": {"highest_filled": -5.34, "lowest_empty": -3.86}}, "dipole_e_Å": 0.61}, {"state": "the path's start", "is": "a minimum", "energy_eV": -0.06, "lengths_Å": {"C114–H113": 2.84, "In2–C114": 2.19, "N14–H113": 1.02}, "bonded_neighbours_Å": {"In2": "N6 2.11, N22 2.24, N23 2.25, C114 2.19", "N14": "H113 1.02, In10 2.12, In18 2.20, In19 2.20", "H113": "N14 1.02", "C114": "H119 1.09, H120 1.09, C115 1.53, In2 2.19"}, "bader_charges_e": {"In2": 1.44, "N14": -1.4, "H113": 0.37, "C114": -0.3}, "gap_eV": {"r²SCAN+rVV10": 0.86, "HSE06-D3(BJ)": 1.46}, "dipole_e_Å": 0.65}, {"state": "the saddle", "is": "a saddle", "energy_eV": 1.54, "lengths_Å": {"C114–H113": 1.38, "In2–C114": 2.46, "N14–H113": 1.39}, "angles_deg": {"In2–C114–H113": 76, "N14–H113–C114": 169}, "imaginary_wavenumber_per_cm": 1433, "bonded_neighbours_Å": {"In2": "N6 2.08, N22 2.16, N23 2.16, C114 2.46", "N14": "In10 2.08, In19 2.15, In18 2.16", "H113": "C114 1.38", "C114": "H120 1.10, H119 1.11, H113 1.38, C115 1.53, In2 2.46"}, "bader_charges_e": {"In2": 1.53, "N14": -1.45, "H113": 0.36, "C114": -0.37}, "gap_eV": {"r²SCAN+rVV10": 1.05, "HSE06-D3(BJ)": 1.68}, "dipole_e_Å": 0.7}, {"state": "the path's end", "is": "a minimum", "energy_eV": 0.8, "lengths_Å": {"C114–H113": 1.1, "In2–C114": 3.04, "N14–H113": 2.56}, "bonded_neighbours_Å": {"In2": "N6 2.04, N23 2.12, N22 2.12", "N14": "In10 2.04, In18 2.11, In19 2.11", "H113": "C114 1.10", "C114": "H120 1.09, H119 1.09, H113 1.10, C115 1.52"}, "bader_charges_e": {"In2": 1.47, "N14": -1.45, "H113": -0.01, "C114": 0.0}, "gap_eV": {"r²SCAN+rVV10": 1.19, "HSE06-D3(BJ)": 1.81}, "dipole_e_Å": 0.74}, {"state": "the surface after the step", "is": "a minimum", "bonded_neighbours_Å": {"In2": "N6 2.04, N23 2.12, N22 2.12", "N14": "In10 2.04, In19 2.11, In18 2.11"}, "bader_charges_e": {"In2": 1.42, "N14": -1.45}, "gap_eV": {"r²SCAN+rVV10": 1.18, "HSE06-D3(BJ)": 1.79}, "band_edges_from_the_vacuum_eV": {"r²SCAN+rVV10": {"highest_filled": -5.41, "lowest_empty": -4.24}, "HSE06-D3(BJ)": {"highest_filled": -5.73, "lowest_empty": -3.94}}, "dipole_e_Å": 0.52}, {"state": "the leaving gas", "is": "a molecule of C₂H₆", "lengths_Å": {"C114–H113": 1.09}, "bonded_neighbours_Å": {"H113": "C114 1.09", "C114": "H113 1.09, H119 1.09, H120 1.09, C115 1.52"}, "bader_charges_e": {"H113": -0.02, "C114": 0.06}, "homo_lumo_gap_eV": {"r²SCAN+rVV10": 8.36, "HSE06-D3(BJ)": 8.75}}]}, "structures": {"about": "Positions in Å of the reacting groups and the atoms that hold them, with the vacuum along +z. The slab is periodic in its plane, so two bonded atoms may be printed a cell apart. The minima and saddles are r²SCAN+rVV10's.", "the path's start": "In2 5.31 2.95 15.01; N6 5.31 5.04 14.78; In10 5.31 -2.91 14.51; N14 5.31 -0.80 14.76; In18 3.49 0.02 13.84; In19 7.13 0.02 13.82; N22 3.59 2.15 13.82; N23 7.03 2.15 13.80; H113 5.32 -0.51 15.74; C114 5.50 2.03 16.99; C115 6.95 1.71 17.34; H116 7.06 1.32 18.36; H117 7.39 0.95 16.68; H118 7.58 2.60 17.29; H119 5.09 2.76 17.70; H120 4.86 1.14 17.06", "the saddle": "In2 5.30 2.82 14.74; N6 5.31 4.90 14.85; In10 5.31 -2.63 14.57; N14 5.31 -0.56 14.81; In18 3.48 -0.01 13.82; In19 7.14 -0.01 13.81; N22 3.52 2.12 13.76; N23 7.09 2.13 13.75; H113 5.31 0.50 15.70; C114 5.41 1.40 16.75; C115 6.85 1.35 17.27; H116 6.89 1.31 18.36; H117 7.39 0.48 16.88; H118 7.41 2.24 16.98; H119 4.94 2.36 17.04; H120 4.76 0.69 17.28", "the path's end": "In2 5.31 3.00 14.56; N6 5.31 5.03 14.84; In10 5.31 -2.71 14.54; N14 5.31 -0.69 14.83; In18 3.54 -0.04 13.88; In19 7.08 -0.04 13.87; N22 3.54 2.12 13.78; N23 7.07 2.12 13.77; H113 5.53 1.31 16.41; C114 5.77 1.84 17.34; C115 7.25 2.15 17.47; H116 7.52 2.40 18.49; H117 7.86 1.30 17.15; H118 7.53 3.03 16.87; H119 5.15 2.74 17.44; H120 5.44 1.14 18.11"}, "run_times": ["relaxations with the learned potential PET-MAD and D3(BJ) (120 atoms): 32 s on 8 vCPUs (Intel Xeon).", "search for the step's paths with the learned potential PET-MAD and D3(BJ) (120 atoms): 730 s on 16 vCPUs (Intel Xeon).", "r²SCAN+rVV10 relaxation in our DFT code, with the learned potential PET-MAD choosing the steps, 3 runs (112 to 120 atoms): 107 to 134 s each on 16 vCPUs (AMD EPYC, Intel Xeon).", "r²SCAN+rVV10 single point in our DFT code, with a search for lower electronic states, 7 runs (112 to 120 atoms): 157 to 511 s each on 16 vCPUs (AMD EPYC, Intel Xeon).", "r²SCAN+rVV10 search for saddles and their ends in our DFT code, with the learned potential PET-MAD choosing the steps (120 atoms): 1,565 s on 16 vCPUs (AMD EPYC).", "r²SCAN+rVV10 relaxation of a molecule in our DFT code, with the learned potential PET-MAD choosing the steps (8 atoms): 26 s on 8 vCPUs (AMD EPYC).", "r²SCAN+rVV10 single point of a molecule in our DFT code, with a search for lower electronic states (8 atoms): 21 s on 8 vCPUs (AMD EPYC).", "rev-vdW-DF2 single point of a molecule in our DFT code, with a search for lower electronic states (8 atoms): 14 s on 8 vCPUs (Intel Xeon).", "RPBE single point of a molecule in our DFT code, with a search for lower electronic states (8 atoms): 8 s on 8 vCPUs (Intel Xeon).", "HSE06-D3(BJ) single point of a molecule in our DFT code, with a search for lower electronic states (8 atoms): 52 s on 8 vCPUs (Intel Xeon).", "rev-vdW-DF2 single point in our DFT code, with a search for lower electronic states (120 atoms): 268 s on 16 vCPUs (Intel Xeon).", "RPBE single point in our DFT code, with a search for lower electronic states (120 atoms): 117 s on 16 vCPUs (AMD EPYC).", "HSE06-D3(BJ) single point in our DFT code, with a search for lower electronic states (120 atoms): 29 s on one H100.", "rev-vdW-DF2 single points on 4 structures in our DFT code, with a search for lower electronic states (120 atoms): 798 s on 16 vCPUs (Intel Xeon).", "RPBE single points on 4 structures in our DFT code, with a search for lower electronic states (120 atoms): 889 s on 16 vCPUs (Intel Xeon).", "HSE06-D3(BJ) single points on 4 structures in our DFT code, with a search for lower electronic states (120 atoms): 121 s on one H100.", "r²SCAN+rVV10 force constants by finite differences in our DFT code, 5 runs (112 to 120 atoms): 1,600 to 3,247 s each on 16 vCPUs (AMD EPYC, Intel Xeon).", "r²SCAN+rVV10 force constants by finite differences in our DFT code (8 atoms): 198 s on 8 vCPUs (Intel Xeon)."]}